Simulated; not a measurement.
{"formula": "Co2Al5", "space_group": "P6_3/mmc", "property": "relaxed structure and ground state", "method": {"name": "r²SCAN0", "program": "dft", "in_general": "The crystal is relaxed with density functional theory in a plane-wave PAW code, using r²SCAN0, a hybrid of r²SCAN with a quarter of exact exchange, with spin. DFT starts from a learned potential's guess (PET-MAD or PET-OMat) where that lies near the starting structure, and from the starting structure too where the guess goes far. A few collinear magnetic orders are tried wherever a moment survives, and the relaxation keeps the starting symmetry unless such an order lowers it. All this is at 0 K, for perfectly ordered crystals, without zero-point energy, spin–orbit coupling, a Hubbard U or long-range dispersion forces. Here r²SCAN relaxes each crystal first and searches its magnetic orders. r²SCAN0 then relaxes it again on a coarser k-mesh, and its energy is corrected to the usual mesh by the change that r²SCAN shows between the two. In HSE06, where we tested it, that leaves an error of about 2 meV per atom in an insulator, and up to 20 in a metal. Where both functionals give a crystal no moments and a gap of over 0.15 eV, and r²SCAN shows that the coarser mesh displaces its structure, that is corrected in the same way.", "caveats": ["In a magnetic alloy or element, r²SCAN0 has several states of the d orbitals, and one of lower symmetry may lie below this one. In our tests in HSE06 one did in four of eight such metals, by 0.04 to 0.21 eV per atom.", "The hcp Co that was compared keeps the crystal's symmetry. In our tests in HSE06, a state of its d orbitals with lower symmetry lay up to 0.11 eV per atom below that, though still above fcc Co."]}, "notes": ["In a magnetic alloy or element, r²SCAN0 has several states of the d orbitals, and one of lower symmetry may lie below this one. In our tests in HSE06 one did in four of eight such metals, by 0.04 to 0.21 eV per atom.", "r²SCAN0 began from r²SCAN's result, and ran on a coarser k-mesh. Its energy is corrected to the usual mesh by the change that r²SCAN shows between the two, which in a metal leaves it uncertain by 5 to 20 meV per atom.", "The hcp Co that was compared keeps the crystal's symmetry. In our tests in HSE06, a state of its d orbitals with lower symmetry lay up to 0.11 eV per atom below that, though still above fcc Co."], "structure": {"cell": {"a": 7.591, "c": 7.448}, "sites": [["Co", "2c", "1/3", "2/3", 0.25], ["Co", "6h", 0.8738, 0.7476, 0.25], ["Al", "2a", 0, 0, 0], ["Al", "6h", 0.5312, 0.0624, 0.25], ["Al", "12k", 0.194, 0.388, 0.0617]], "relaxed_in": "r²SCAN0", "starting_structure": "a measured one from the Crystallography Open Database", "before_relaxation": {"space_group": "P6_3/mmc", "cell": {"a": 7.656, "c": 7.539}, "sites": [["Co", "2c", "1/3", "2/3", 0.25], ["Co", "6h", 0.872, 0.744, 0.25], ["Al", "2a", 0, 0, 0], ["Al", "6h", 0.533, 0.066, 0.25], ["Al", "12k", 0.196, 0.392, 0.061]]}}, "values": {"volume_Å3_per_atom": 13.27, "density_g_per_cm3": 4.52, "formation_energy_eV_per_atom": -0.249, "band_gap_eV": 0.0, "magnetic_order": "ferromagnetic", "net_spin_moment_μB_per_formula_unit": 0.2, "largest_atomic_spin_moment_μB": 0.54}, "measured": ["Measured at an unlisted temperature: a = 7.656 Å and c = 7.539 Å (Bradley and Cheng, Zeitschrift für Kristallographie, 1938; COD 1010445). Cells that old were often given in kX units, and so may be 0.2% too short. The relaxed volume is 2.9% smaller. In the measured cell, the relaxed fractional coordinates put every atom within 0.03 Å of its measured place."], "notes_on_the_results": {"notes": ["Relaxed Co₂Al₅: space group P6_3/mmc, 28 atoms in the primitive cell, 13.27 Å³ per atom, 4.52 g/cm³", "Neighbours: Co1 has 9 Al (6 at 2.31 and 3 at 2.60 Å). Co2 has 10 Al (2 at 2.39, 4 at 2.49 and 4 at 2.64 Å) and 2 Co at 2.87 Å [icosahedron]. Al1 has 6 Co at 2.49 Å and 6 Al at 2.59 Å [icosahedron]. Al2 has 3 Co (2 at 2.39 and 1 at 2.60 Å) and 10 Al (4 at 2.71, 4 at 2.94 and 2 at 3.08 Å). Al3 has 4 Co (1 at 2.31, 1 at 2.49 and 2 at 2.64 Å) and 8 Al at 2.59 to 2.94 Å.", "Formation energy: −0.249 eV per atom, from hcp Co (space group P6_3/mmc, antiferromagnetic in the lowest state that our search found in r²SCAN0, unlike the real metal) and fcc Al (space group Fm-3m).", "Magnetism: ferromagnetic, with a net moment of 0.20 μB per formula unit (μ₀M = 0.025 T). The moments within atomic spheres, whose radii are about 0.4 of each atom's shortest bond and so grow with it, are Co1 −0.08, Co2 0.54, Al1 −0.04, Al2 −0.06 μB. r²SCAN gives smaller moments or none. These came from a start with parallel high spins in r²SCAN0, which ended 4 meV per atom below its run from r²SCAN's state, before any atom moved. Opposed spins of that size weren't tried, so they may lie lower.", "r²SCAN had relaxed the crystal to 13.48 Å³ per atom.", "Band gap (r²SCAN0): none, so it is a metal."]}, "run_times": {"this_calculation": ["The learned potential PET-OMat, first guess at the structure, which DFT may not use (28 atoms): 12 s on 4 vCPUs (AMD EPYC).", "r²SCAN single point, 11 runs (28 atoms): from 11 s (3×3×3 k-mesh, spin-polarised) to 77 s (5×5×5 k-mesh, spin-polarised, light settings) on 4 vCPUs, summing to 4.6 min.", "r²SCAN single point, 6 runs: from 7 s (28 atoms, 5×5×5 k-mesh, spin-polarised, light settings) to 40 s (56 atoms, 90 k-points, spin-polarised, light settings) on 16 vCPUs, summing to 3.0 min.", "r²SCAN relaxation (28 atoms, 5×5×5 k-mesh, 7 steps): 20 s on 4 vCPUs (AMD EPYC 9R45).", "r²SCAN0 single point (28 atoms, 4×4×4 k-mesh): 3.3 min on 16 vCPUs (AMD EPYC).", "r²SCAN0 single point, 2 runs (28 atoms, 4×4×4 k-mesh, spin-polarised): 7.7 to 26 min each on 32 vCPUs.", "r²SCAN0 relaxation (28 atoms, 4×4×4 k-mesh, spin-polarised, 4 steps): 35 min on 32 vCPUs (Intel Xeon).", "r²SCAN0 relaxation (28 atoms, 4×4×4 k-mesh, 5 steps): 16 min on 16 vCPUs (Intel Xeon).", "Together these used 43 vCPU-hours."]}}